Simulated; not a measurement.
{"formula": "RbPtUTe3", "space_group": "Cmcm", "property": "band gap", "method": {"name": "HSE06, without phonons or spin–orbit coupling", "program": "dft", "known_error": "In our tests HSE06 left no gap in two magnets that are measured to have one of about 1 eV or more."}, "notes": ["The calculation keeps the crystal's symmetry, so it could miss a gap that needs orbitals or charges to order, or atoms to pair.", "Spin–orbit coupling, which is left out, can open a gap in a partly filled 4d or 5d shell.", "The remaining notes are on the crystal's structure and ground state.", "A partly filled 5f shell has several states in r²SCAN, and a calculation can end in one that is up to 0.1 eV per atom above the lowest, with another gap and another ranking of the magnetic orders. In our tests, r²SCAN's volumes for metals with moments on uranium ran from 4% too small to 7% too large.", "DFT can miss strong correlation in the 5f bands of uranium, so the real states at the Fermi level may be quite different.", "r²SCAN+rVV10 can give a metal moments that are too large, or that the real one lacks, and can choose the wrong order."], "caution": "The crystal's structure or ground state is in some doubt; see the notes after the results.", "values": {"band_gap_eV": 0.0}, "structure": {"cell": {"a": 4.142, "b": 16.649, "c": 11.123}, "sites": [["Rb", "4c", 0, 0.252, 0.25], ["Pt", "4c", 0, 0.5298, 0.25], ["U", "4a", 0, 0, 0], ["Te", "4c", 0, 0.9311, 0.25], ["Te", "8f", 0, 0.3699, 0.5594]], "relaxed_in": "r²SCAN+rVV10", "starting_structure": "a calculated one from the Alexandria database"}, "ground_state": {"method": "r²SCAN+rVV10", "program": "dft", "energy_above_hull_meV_per_atom": 43, "band_gap_eV": 0.0, "band_gap_with_spin_orbit_eV": 0.0, "magnetic_order": "antiferromagnetic", "kind_of_order_is_decided_in_this_method": false}, "notes_on_the_results": {"notes": ["The remaining notes are on the crystal's structure and ground state.", "The ground state's moments on uranium are the spins alone, without the orbital moments that spin–orbit coupling brings. The real moments on uranium, and their order, may be quite different, and in many such metals they vanish.", "The magnetic order is undecided, since the lowest states are too close to rank with confidence."]}, "run_times": {"this_property": ["HSE06 single point with band energies, 2 runs (24 atoms, 12 k-points, bands at 8 k-points, spin-polarised): 80 min to 1.9 h each on 32 vCPUs (Intel Xeon).", "PBEsol+U single point, with its SCF unconverged (24 atoms, 6 k-points, spin-polarised): 6.8 min on 4 vCPUs (Intel Xeon).", "PBEsol+U single point, 3 runs (24 atoms, 6 k-points, spin-polarised): 67 s to 5.8 min each on 4 vCPUs (Intel Xeon), summing to 9.3 min.", "PBEsol+U search for the lowest filling of the orbitals (24 atoms, 6 k-points, spin-polarised, light settings): 23 min on 4 vCPUs (Intel Xeon).", "Together these used 107 vCPU-hours."]}}